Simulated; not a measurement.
{"formula": "Y3RhIr2InSn2", "space_group": "Amm2", "property": "electric field gradients and quadrupole couplings", "method": {"name": "r²SCAN", "program": "dft", "known_error": "These runs use's own PAW data, which differ from the ground state's."}, "notes": ["The gradients are for atoms at rest. Vzz is the tensor's principal value of largest size. A coupling is the size of eQVzz/h, for the isotope's tabulated quadrupole moment Q (Stone, IAEA, INDC(NDS)-0833, 2021). A site's number counts its element's sites in the structure's order.", "Spin–orbit coupling is left out, which can move the gradients at and beside Ir, In and Sn. In our tests it moved some heavy elements' by next to nothing, and Bi's in Bi₂Se₃ by over half.", "At Y1, Y2, Rh, In and Sn, a coarser mesh of k-points may change the gradient by up to a quarter, or by 0.04 × 10²¹ V/m² where it is small."], "caution": "Some of these results are doubtful; see the notes after them.", "values": {"sites": {"Y1": {"Vzz_1e21_V_per_m2": -3.53, "asymmetry": 1.0}, "Y2": {"Vzz_1e21_V_per_m2": 3.76, "asymmetry": 0.49}, "Rh": {"Vzz_1e21_V_per_m2": 7.08, "asymmetry": 0.2}, "Ir": {"Vzz_1e21_V_per_m2": 38.1, "asymmetry": 0.25, "Vzz_axis": "along a", "isotope": "191Ir", "quadrupole_coupling_size_MHz": 751, "highest_NQR_line_MHz": 379}, "In": {"Vzz_1e21_V_per_m2": 2.15, "asymmetry": 0.9, "isotope": "115In", "quadrupole_coupling_size_MHz": 40.1, "highest_NQR_line_MHz": 6.23}, "Sn": {"Vzz_1e21_V_per_m2": -2.95, "asymmetry": 0.87}}}, "structure": {"cell": {"a": 3.852, "b": 13.015, "c": 7.554}, "sites": [["Y", "2a", 0, 0, 0], ["Y", "4d", 0, 0.2041, 0.388], ["Rh", "2a", 0, 0, 0.5977], ["Ir", "4e", 0.5, 0.1684, 0.0882], ["In", "2b", 0.5, 0, 0.3321], ["Sn", "4e", 0.5, 0.1291, 0.7207]], "relaxed_in": "r²SCAN", "starting_structure": "a calculated one from the Open Quantum Materials Database"}, "ground_state": {"method": "r²SCAN", "program": "dft", "energy_above_hull_meV_per_atom": 4, "magnetic_order": "none"}, "notes_on_the_results": {"notes": ["By Löwdin's projections in the DFT code, Ir's d orbitals hold 8.22 electrons, and dxy + dx²−y² − (dxz + dyz)/2 − dz² is −0.04, with z along the axis of Vzz. These counts move charge from anions to cations, so they compare only between sites with like neighbours, and to about 0.03 electron. A positive imbalance makes Vzz more positive, but uneven p orbitals, which aren't counted, often outweigh it.", "The gradient at Ir is less sure than the known error says.", "Where the asymmetry is near 1, Vzz's sign and axis say little."]}, "run_times": {"this_property": ["r²SCAN single point with electric field gradients (9 atoms, 2,112 k-points): 5.0 min on 4 vCPUs (Intel Xeon).", "r²SCAN single point with electric field gradients on a coarser k-mesh as a check (9 atoms, 1,056 k-points): 1.9 min on 4 vCPUs (Intel Xeon).", "r²SCAN single point (9 atoms, 480 k-points): 52 s on 4 vCPUs (AMD EPYC).", "Together these used 31 vCPU-minutes."]}}